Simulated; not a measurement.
{"formula": "Ti6CoRh", "space_group": "I4/mmm", "property": "relaxed structure and formation energy", "method": {"name": "r²SCAN", "program": "dft", "known_error": "On magnetic metals in our tests, it missed measured formation enthalpies by 0.08 eV per atom and volumes by 2% on average. Its competing phases and elements may have used any of our builds. Put on one zero, their energies agreed within 0.13 meV per atom in nine of ten, but about one magnetic run in fifty ended in another state."}, "notes": ["A learned potential took the relaxation's first steps, and DFT finished it. No distortion of lower symmetry was looked for, except any that an order of spins or orbitals brings, so the crystal may be unstable against one.", "The hull is built from a list of measured and predicted phases of these elements, in the same method. Most of those were relaxed by a learned potential and then loosely by DFT, which in a few left the potential's cell as it was.", "In our tests the cohesive energies of 22 transition metals missed by 0.4 eV per atom on average, and a compound carries its elements' errors in proportion.", "The states at the Fermi level are averaged over about 0.1 eV.", "A label such as Ti1 counts that element's sites, in the structure's order.", "The formation energy is relative to ω-Ti (lower in r²SCAN than its usual form), ferromagnetic fcc Co (lower in r²SCAN than its usual form) and fcc Rh.", "Our list of phases has no other structure of this formula, so none was compared.", "r²SCAN puts the magnetic metals Cr, Fe and Co too low in energy beside many of their compounds, so one that has been made can seem unstable, most of all where that element is among its competing phases. In our tests, the formation energies of CoSb, Co₂P, Zr₂Co, HfCo₂, FeGe, FeSi and Cr₃Si lay about 0.1 to 0.2 eV per atom above measured ones, but those of Pt's alloys with Cr or Fe (CrPt₃, FePt, FePt₃ and Fe₃Pt) lay about as far below.", "r²SCAN can give a metal moments that are too large, or that the real one lacks, and can choose the wrong order."], "values": {"formation_energy_eV_per_atom": -0.301, "energy_above_hull_meV_per_atom": 51, "cohesive_energy_eV_per_atom": 5.09, "band_gap_eV": 0.0, "states_at_fermi_level_per_eV_per_atom": 1.0, "unenhanced_sommerfeld_coefficient_mJ_per_K2_per_mol_of_atoms": 2.36, "density_g_per_cm3": 6.0, "volume_Å3_per_atom": 15.52, "magnetic_order": "antiferromagnetic", "kind_of_order_is_decided_in_this_method": true, "net_moment_μB_per_formula_unit": 0.0, "dimensions_of_bonding": 3, "is_polar": false, "nearest_neighbours_Å": {"Ti–Co": 2.64, "Ti–Rh": 2.64, "Ti–Ti": 2.82}, "neighbours": {"Ti1": "12 Ti (4 at 2.82, 4 at 2.84 and 4 at 3.03 Å)", "Ti2": "2 Co at 2.64 Å, 2 Rh at 2.64 Å and 9 Ti at 2.82 to 3.07 Å", "Co": "8 Ti at 2.64 Å and 4 Rh at 3.03 Å", "Rh": "8 Ti at 2.64 Å and 4 Co at 3.03 Å"}, "lowest_mixture_of_other_formulas": [{"formula": "Ti2Rh", "space_group": "I4/mmm", "share_of_atoms": 0.375, "formation_energy_eV_per_atom": -0.667, "structure_is_from": "the Materials Project"}, {"formula": "Ti", "share_of_atoms": 0.375}, {"formula": "TiCo", "space_group": "Pm-3m", "share_of_atoms": 0.25, "formation_energy_eV_per_atom": -0.408, "structure_is_from": "the Materials Project"}], "energy_above_that_mixture_meV_per_atom": 51}, "structure": {"cell": {"a": 4.281, "c": 13.551}, "sites": [["Ti", "4e", 0, 0, 0.2486], ["Ti", "8g", 0, 0.5, 0.1134], ["Co", "2a", 0, 0, 0], ["Rh", "2b", 0, 0, 0.5]], "relaxed_in": "r²SCAN", "before_relaxation": {"source": "a calculated one from the Alexandria database", "space_group": "I4/mmm", "cell": {"a": 4.303, "c": 13.392}, "sites": [["Ti", "4e", 0, 0, 0.2492], ["Ti", "8g", 0, 0.5, 0.1145], ["Co", "2a", 0, 0, 0], ["Rh", "2b", 0, 0, 0.5]]}}, "run_times": {"relaxation_and_ground_state": ["The learned potential PET-OMat, first guess at the structure, which DFT may not use (8 atoms): 12 s on 4 vCPUs (AMD EPYC).", "r²SCAN single point, 7 runs: from 7 s (8 atoms, 256 k-points, light settings) to 31 s (8 atoms, 800 k-points, spin-polarised) on 4 vCPUs (AMD EPYC), summing to 2.1 min.", "r²SCAN single point, 3 runs (16 atoms, spin-polarised): from 11 s (128 k-points, light settings) to 21 s (392 k-points) on 16 vCPUs (AMD EPYC), summing to 52 s.", "r²SCAN relaxation, 2 runs (spin-polarised): 15 s (8 atoms, 288 k-points, 5 steps) and 43 s (16 atoms, 392 k-points, 4 steps) on 16 vCPUs (AMD EPYC).", "r²SCAN single point with band energies (16 atoms, 392 k-points, bands at 111 k-points, spin-polarised): 45 s on 16 vCPUs (AMD EPYC).", "Together these used 51 vCPU-minutes."]}}